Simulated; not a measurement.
{"material": "amorphous Ge₁₅Se₇₇Te₈", "family": "selector and phase-change alloys", "design": {"base": "Se", "second": "Ge", "second_percent": 15, "third": "Te", "third_percent": 8, "fourth": null, "fourth_percent": 0}, "nominal_atomic_percent": {"Ge": 15.0, "Se": 77.0, "Te": 8.0}, "method": "One cell of this glass, which learned potentials quenched from the melt and DFT then relaxed. One cell's values scatter about the glass's. The melts were cooled under a load, which was chosen to bring six trial glasses near their measured densities. So fast a quench leaves more disorder than a real glass has, and the composition may really crystallise or unmix. VASP then calculated the cells in r²SCAN+rVV10 at one k-point, without spin. A cell counts as relaxed if no force is over 0.15 eV/Å. A learned potential proposes how the ions follow a strain or a field, and directions in which it slides are pinned. That can leave one cell's modulus a fifth too high. The moduli are Voigt's averages, an upper bound. Neighbours are counted within 0.4 Å of the sum of their covalent radii but not across four-membered rings, and their means are over the atoms. The mean bond length averages each kind of bond's median. The formation energy is from the elements' crystals and molecules, whose runs had their own cutoff and k-meshes, with no correction. The electrons' responses are plain r²SCAN's. The spectrum is of independent electrons on a finer mesh, with the empty bands raised by HSE06's shift. Tauc's line is fitted where α is 100,000 to 400,000 per cm. The index is at 1550 nm, from that spectrum alone. The index leaves out the defects' absorption, below the Tauc gap or under 0.25 eV in r²SCAN. A nearly gapless cell's index can be a fifth from the others'.", "check_against_measurements": {"summary": "Against measurements on chalcogenide films and glasses, this method's mean error, and its root-mean-square error in a change, were: density 3% low and 4% (32 cases, and 1 with no value); Young's modulus 14% low and 20% (32 cases); index 7% high and 11% (18 cases); dielectric constant κ 4% high and 24% (8 cases, and 2 with no value); Tauc gap 22% low and 29% (27 cases). Over amorphous materials of all sorts, they were 1% high and 2% for 50 bond lengths, and 1% high and 13% for 53 coordination numbers. Between like materials the Tauc gap did no better than predicting no change. There were too few cases to judge dielectric constant κ. No formation energy or thermal conductivity was compared.", "properties": {"density": {"bar": "met", "least_change_taken_as_resolved": "10%"}, "Young's modulus": {"bar": "missed, with an error in a change of 20%, against a bar of 13% and 44% for predicting no change", "least_change_taken_as_resolved": "22%"}, "refractive index": {"bar": "missed, with an error in a change of 11%, against a bar of 3.5% and 22% for predicting no change", "least_change_taken_as_resolved": "13%"}, "mean bond length": {"bar": "missed, with an error in a change of 2.7% among films, against a bar of 2% and 22% for predicting no change", "least_change_taken_as_resolved": "4%"}, "mean coordination number": {"bar": "missed, with an error in a change of 13% (15% among films), against a bar of 10% and 69% for predicting no change", "least_change_taken_as_resolved": "17%"}}, "failed": {"Tauc gap, between like materials": "an error in a change of 29%, against a bar of 9% and 24% for predicting no change"}}, "atoms_in_the_cell": {"Ge": 15, "Se": 77, "Te": 8}, "density_g_per_cm3": 4.434, "youngs_modulus_gpa": 17.871, "mean_coordination": 2.32, "mean_bond_length_angstrom": 2.409, "formation_energy_ev_per_atom": -0.046, "static_dielectric_constant": 10.647, "refractive_index": 2.779, "tauc_gap_ev": 1.287, "bulk_modulus_gpa": 13.226, "shear_modulus_gpa": 7.01, "electronic_dielectric_constant": 7.529, "hse06_gap_between_levels_at_gamma_ev": 1.478, "failures": [], "structure_from_the_learned_potential": {"cubic_cell_side_angstrom": 14.496, "positions_angstrom": {"Ge": [[12.026, 5.291, 3.789], [14.374, 10.999, 1.456], [12.814, 12.844, 6.112], [1.057, 4.11, 8.542], [9.398, 2.473, 12.16], [2.97, 9.343, 14.08], [10.109, 11.512, 8.02], [13.198, 9.606, 7.107], [7.422, 9.639, 7.181], [14.257, 14.493, 0.709], [14.03, 7.93, 13.956], [6.912, 7.155, 2.525], [7.392, 3.056, 9.416], [6.682, 6.354, 8.056], [14.465, 6.428, 6.042]], "Se": [[0.288, 7.964, 7.821], [11.939, 11.517, 4.311], [5.047, 13.976, 9.022], [0.044, 11.563, 7.097], [2.877, 10.423, 3.436], [10.97, 6.036, 12.937], [13.864, 2.052, 1.918], [0.641, 11.107, 3.73], [7.635, 6.307, 0.424], [12.75, 12.743, 1.139], [12.112, 6.121, 6.03], [2.979, 12.943, 8.459], [5.676, 9.133, 5.67], [8.11, 2.575, 14.124], [8.003, 0.798, 9.002], [6.731, 14.289, 5.937], [9.218, 8.427, 11.161], [4.126, 9.592, 12.038], [5.821, 6.341, 10.275], [11.709, 2.595, 12.731], [8.58, 11.772, 9.831], [14.433, 0.33, 12.848], [12.973, 9.064, 1.226], [6.566, 10.715, 9.117], [1.797, 7.327, 0.028], [4.349, 12.04, 4.296], [12.025, 9.245, 5.067], [7.469, 7.16, 11.917], [8.329, 1.081, 2.682], [1.749, 1.8, 8.734], [2.978, 4.01, 1.297], [1.359, 3.546, 14.022], [1.928, 13.877, 1.448], [3.307, 10.598, 8.565], [1.054, 4.316, 6.188], [4.754, 7.427, 7.0], [4.966, 9.347, 0.875], [10.992, 6.937, 10.698], [11.209, 13.557, 7.733], [4.953, 13.599, 2.62], [2.666, 5.739, 9.173], [2.311, 9.738, 10.466], [2.085, 6.292, 11.375], [5.368, 3.318, 10.673], [7.836, 9.35, 2.986], [9.164, 4.125, 10.496], [2.163, 1.085, 3.056], [11.355, 3.0, 4.154], [8.709, 13.279, 2.351], [5.023, 2.594, 3.859], [0.692, 7.345, 3.997], [9.931, 12.273, 13.485], [7.261, 5.66, 4.334], [13.443, 11.201, 12.229], [8.855, 11.099, 6.054], [8.596, 7.612, 7.572], [2.444, 3.984, 12.09], [4.438, 1.225, 0.015], [11.182, 11.496, 11.603], [12.705, 2.445, 8.592], [8.93, 0.327, 11.17], [5.803, 14.481, 13.099], [4.56, 7.442, 2.303], [13.852, 8.948, 11.807], [10.5, 6.606, 2.659], [11.537, 9.752, 8.799], [1.548, 11.255, 14.224], [14.181, 0.935, 9.573], [13.179, 5.721, 13.6], [13.476, 4.388, 9.663], [11.487, 2.239, 1.939], [12.184, 0.288, 12.213], [6.649, 12.663, 1.323], [13.472, 0.433, 5.291], [9.47, 9.532, 1.351], [7.208, 4.144, 7.318], [8.433, 10.563, 13.95]], "Te": [[4.675, 1.383, 6.087], [5.285, 3.713, 0.211], [9.433, 4.576, 1.066], [1.59, 0.25, 5.392], [4.819, 5.006, 4.66], [8.644, 1.262, 5.202], [14.493, 5.228, 2.773], [4.411, 0.901, 11.095]]}}, "structure_relaxed_by_dft": {"cubic_cell_side_angstrom": 14.53, "positions_angstrom": {"Ge": [[12.108, 5.309, 3.759], [14.439, 11.061, 1.42], [12.85, 12.868, 6.145], [1.134, 4.172, 8.592], [9.394, 2.552, 12.107], [2.983, 9.287, 14.168], [10.134, 11.477, 7.995], [13.258, 9.625, 7.098], [7.431, 9.618, 7.175], [14.236, 0.02, 0.655], [14.048, 7.925, 14.056], [6.961, 7.17, 2.527], [7.278, 3.046, 9.466], [6.577, 6.387, 8.164], [0.036, 6.461, 6.05]], "Se": [[0.324, 8.001, 7.842], [11.999, 11.556, 4.321], [5.055, 14.037, 9.044], [0.046, 11.596, 7.134], [2.903, 10.461, 3.52], [11.048, 5.939, 12.915], [13.852, 1.996, 1.986], [0.677, 11.188, 3.699], [7.715, 6.459, 0.39], [12.767, 12.761, 1.068], [12.203, 6.123, 6.009], [2.991, 12.967, 8.572], [5.63, 9.124, 5.717], [8.188, 2.649, 14.132], [8.031, 0.819, 9.011], [6.65, 14.271, 5.98], [9.378, 8.422, 11.143], [4.141, 9.461, 12.11], [5.816, 6.457, 10.405], [11.724, 2.642, 12.602], [8.623, 11.745, 9.83], [14.369, 0.401, 12.824], [13.003, 9.137, 1.257], [6.582, 10.787, 9.068], [1.771, 7.314, 0.155], [4.34, 12.118, 4.349], [12.098, 9.268, 5.052], [7.588, 7.239, 11.932], [8.187, 1.068, 2.663], [1.902, 1.874, 8.765], [3.126, 4.011, 1.276], [1.41, 3.53, 14.132], [1.916, 13.977, 1.312], [3.364, 10.623, 8.629], [1.127, 4.348, 6.239], [4.663, 7.54, 7.158], [5.004, 9.301, 0.887], [11.068, 6.854, 10.661], [11.231, 13.539, 7.772], [4.935, 13.647, 2.634], [2.724, 5.789, 9.299], [2.35, 9.759, 10.527], [1.979, 6.278, 11.469], [5.318, 3.182, 10.847], [7.792, 9.394, 3.016], [9.088, 4.181, 10.43], [2.077, 1.2, 2.915], [11.339, 3.053, 4.06], [8.696, 13.382, 2.164], [4.947, 2.62, 3.876], [0.754, 7.312, 3.966], [9.955, 12.299, 13.513], [7.385, 5.664, 4.308], [13.486, 11.19, 12.261], [8.901, 11.047, 6.025], [8.54, 7.566, 7.634], [2.354, 3.952, 12.125], [4.482, 1.324, 0.011], [11.213, 11.458, 11.668], [12.874, 2.459, 8.528], [8.803, 0.381, 11.216], [5.809, 14.371, 13.339], [4.585, 7.398, 2.368], [13.849, 8.908, 11.896], [10.69, 6.691, 2.547], [11.554, 9.711, 8.769], [1.619, 11.243, 14.256], [14.344, 0.935, 9.471], [13.247, 5.694, 13.68], [13.577, 4.368, 9.709], [11.46, 2.342, 1.817], [12.127, 0.297, 12.155], [6.555, 12.631, 1.321], [13.408, 0.471, 5.337], [9.532, 9.617, 1.495], [6.841, 4.133, 7.401], [8.51, 10.564, 14.056]], "Te": [[4.63, 1.405, 6.11], [5.466, 3.774, 0.184], [9.521, 4.693, 1.019], [1.487, 0.457, 5.293], [4.933, 5.049, 4.648], [8.574, 1.141, 5.184], [0.069, 5.124, 2.856], [4.455, 0.78, 11.265]]}}, "run_times": ["melt and quench on a learned NEP in LAMMPS, and an anneal on PET-MAD-S 1.6, 6 runs (100 atoms): 1,190 to 1,792 s each on 4 vCPUs (AMD EPYC).", "r²SCAN+rVV10 relaxation in VASP, 6 runs (100 atoms): 423 to 3,025 s each on 16 vCPUs (AMD EPYC).", "r²SCAN response to a field in VASP, 4 runs (100 atoms): 1,415 to 4,266 s each on 16 vCPUs (AMD EPYC, Intel Xeon).", "r²SCAN+rVV10 force constants in VASP, 4 runs (100 atoms): 511 to 1,126 s each on 16 vCPUs (AMD EPYC).", "r²SCAN+rVV10 elastic constants in VASP, 6 runs (100 atoms): 957 to 2,057 s each on 16 vCPUs (AMD EPYC).", "HSE06 levels in VASP, 4 runs (100 atoms): 224 to 359 s each on 16 vCPUs (AMD EPYC).", "r²SCAN optical spectrum in VASP, 4 runs (100 atoms): 548 to 1,054 s each on 16 vCPUs (AMD EPYC, Intel Xeon)."]}